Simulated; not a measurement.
{"formula": "Mn2Pd5Sn", "space_group": "Pbam", "property": "magnetocrystalline anisotropy and orbital moments", "method": {"name": "r²SCAN with spin–orbit coupling, in the projected form, by second variation, summed by tetrahedra, without the spins' canting", "program": "dft", "known_error": "On 20 ferromagnetic metals in our tests, given their measured structures and orders, it had the measured easy direction for 16 and the anisotropy constant within a factor of two for 10, but another order can reverse its sign. r²SCAN has no unique form for spins that can tilt. On 60 random magnets with small cells, in the DFT code but with smearing, older PAW data and coarser k-meshes, the spin–orbit part in its multicollinear form, which we trust less, differed from the projected form's by a median of 21%, and had the other sign for 6."}, "notes": ["The anisotropy is for 0 K, and includes the dipolar energy. We haven't tested the orbital moments against measurements.", "An element's sites are numbered as they come in the structure.", "The remaining notes are on the crystal's structure and ground state.", "r²SCAN can give a metal moments that are too large, or that the real one lacks, and can choose the wrong order."], "structure": {"cell": {"a": 5.53, "b": 10.953, "c": 4.114}, "sites": [["Mn", "4g", 0.1915, 0.1394, 0], ["Pd", "2b", 0, 0, 0.5], ["Pd", "4g", 0.2076, 0.3842, 0], ["Pd", "4h", 0.0551, 0.7463, 0.5], ["Sn", "2d", 0, 0.5, 0.5]], "relaxed_in": "r²SCAN", "starting_structure": "a calculated one from the Alexandria database"}, "values": {"anisotropy_constant_MJ_per_m3": 0.15, "anisotropy_energy_meV_per_magnetic_atom": 0.059, "easy_axis": "a", "hard_axis": "b", "direction_is_clear_of_the_k_point_error": true, "orbital_moments_μB": {"spins along a": {"Mn": 0.014, "Pd2": 0.005, "Pd3": 0.01}, "spins along c": {"Mn": 0.013, "Pd2": 0.005, "Pd3": 0.012}}}, "ground_state": {"method": "r²SCAN", "program": "dft", "energy_above_hull_meV_per_atom": 3, "magnetic_order": "antiferromagnetic"}, "notes_on_the_results": {"notes": ["In the calculated order, spins are parallel out to 3.68 Å, and opposed in all of the Mn–Mn pairs at 3.72 Å and in none at 4.11 Å. The real crystal's pattern can be another.", "Spin–orbit coupling is added to the collinear state by second variation. In r²SCAN the spin moments within atomic spheres are Mn ±4.24, Pd2 ±0.08, Pd3 ±0.16 μB.", "The easiest direction is a. Spins along c cost 0.059 meV per magnetic atom more, and along b, the hardest, 0.223. The barrier between the first two is K = 0.151 MJ/m³, to within about 0.024 from the k-points and how they are summed.", "In meV per magnetic atom, the energy along c less that along a is made of +0.068 from spin–orbit coupling in second variation with smearing, +0.000 from removing the smearing and −0.010 from the dipolar fields between the atoms (without a sample's shape). Half the change in each element's spin–orbit energy is Mn +0.000, Pd +0.059, Sn +0.004. That splits what two elements cause together equally between them, and would add up to the first part if second order were exact.", "Orbital moments are means over a site's atoms, projected on orthogonalised (Löwdin) atomic orbitals, in second variation, and positive where parallel to the atom's spin.", "The dipolar part is summed over the spin density of the run without spin–orbit coupling. It leaves out each atom's field on itself, taking an atom to be all the points that lie nearest to it. With touching spheres as the atoms, it would be −0.009 meV per magnetic atom, in place of −0.010.", "In its projected form, r²SCAN sees the spin density only along the direction that is being tested, so a tilt of the spins away from that direction has no exchange field. Symmetry lets the spins cant when they lie along some of these directions. The projected form leaves out the energy of that canting, which can exceed the whole anisotropy, and reverse its sign.", "The finest k-mesh has 5,832 points. The directions' energies are summed on it by tetrahedra, which have no smearing but converge more slowly with the k-mesh. The density, the spin and orbital moments and the elements' shares have a Gaussian smearing of 0.1 eV. The PAW data and the cutoff, of 528 eV, are the defaults of the DFT code."]}, "run_times": {"this_property": ["r²SCAN single point (16 atoms, 216 k-points, spin-polarised): 1.8 min on 8 vCPUs (Intel Xeon).", "NumPy and SciPy, dipolar sum over the spin density: 6 s on 8 vCPUs (Intel Xeon).", "r²SCAN single point with force-theorem magnetic anisotropy, continued from the converged state, 2 runs (16 atoms, 216 k-points, spin-polarised): 13 min (1,728-point k-mesh for the non-self-consistent bands) and 31 min (5,832-point k-mesh for the non-self-consistent bands) on 8 vCPUs (Intel Xeon).", "Together these used 6.1 vCPU-hours."]}}